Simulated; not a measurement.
{"property": "core-level binding energies and their shifts (XPS)", "surface": "β-Si₃N₄(0001) with 6.0 F and 6.0 NH per nm²", "species": "AlCl3 (aluminium trichloride), adsorbed whole. Its Al is bonded to 1 F of the surface.", "structure_from": "r²SCAN+rVV10 in our DFT code relaxed it, after a search with a learned potential. It's the lowest structure found in which the adsorbate stays whole, and its reactions, which may lead lower, weren't searched for. In that functional it lies at -1.08 eV from the clean slab and the free adsorbate.", "series": ["Core levels after adsorption of the methylaluminium chlorides on β-Si₃N₄(0001) with 6.0 F and 6.0 NH per nm², changing the number of Cl", "Core levels after adsorption of compounds of Al on β-Si₃N₄(0001) with 6.0 F and 6.0 NH per nm², changing the ligands", "Core levels after adsorption of AlCl3 on β-Si₃N₄(0001), changing how the surface is ended"], "slab": "The slab was cut from the bulk crystal, with five atomic planes. Its lowest layers are held at the bulk's places, and their cut bonds are capped with H. Its top was annealed with the learned potential PET-MAD-S 1.6, and r²SCAN+rVV10 then chose among several forms. Here its cell has 45 Si, 60 N, 27 H, 9 F, Al and 3 Cl in all, on 1.50 nm², which makes 0.67 of the added species per nm². The crystal's own narrow channels run straight through the slab, to its held back. Its lowest empty level lies at its back.", "definition": "A binding energy is the energy that takes one electron out of that atom's core shell, with the other electrons relaxed and the nuclei held, as in the main line of an X-ray photoelectron spectrum (XPS). It counts from the clean face's vacuum level, with the substrate's own lines held where they are on the clean face, as spectra are aligned in practice. A measured spectrum counts from the sample's Fermi level, and so lies several eV lower, so it's the distances between the lines here, the substrate's included, that compare with one. A shift is this line less the other, so that a positive one is a higher binding energy. Its initial-state part is the change in the depth of the shell's Kohn–Sham level without a hole, and its final-state part is the rest, which is negative where the hole is better screened. Satellites, multiplets and vibrations are left out.", "method": "Plane-wave PAW DFT in VASP 6.6.1, in r²SCAN, HSE06 and PBEsol, all on that one structure, with a cutoff of 450 eV, real-space projectors, Gaussian smearing of 0.05 eV, the Γ point, and the Coulomb kernel cut off across the vacuum. The PAW files are Si_GW, N_GW, H, F, Al_GW and Cl_GW. Each energy is the difference of two self-consistent total energies, with and without the hole (ΔSCF). The hole is spherical and has no spin, and the rest of the core is frozen. The runs have no spin. The electron leaves the slab. Our own classical correction turns the thin slab, with a hole in every cell, into a thick solid with one hole. It treats the hole as a charge in a layered dielectric (after Komsa and Pasquarello, Phys. Rev. Lett. 110, 095505, 2013), whose permittivity is the slab's own answer to a field in r²SCAN. With a hole the bands' fillings are held, with few or no empty bands, so VASP's warnings of too few bands and of their order are expected. The energy is minimised until a step gains under 3 meV, or for at most 16 steps (twice, if those still gain over 30), in PBEsol from the ground state's orbitals, and then in each other functional from the last one's. That aims at the state which grows out of the ground state, though where the hole pulls an empty level down, electrons can drift into it. Charges are Bader's, from critic2, and count the hole's own. They're only a rough guide to a shift, since a hole makes its atom's basin swell, and the border between two atoms of one element moves easily. So a species' gain of Bader electrons overstates what the hole draws from the slab, most of all where its atom is bonded to the surface. A bond here is a distance within about 0.4 Å of the sum of two covalent radii.", "scale": "The calculation gives only differences, so each functional is made to match one measured line of each element, which no shift depends on: Al 2p3/2 at 72.7 eV from the Fermi level in aluminium (as given by Preobrajenski et al., 2021), with HSE06 made to match r²SCAN on AlCl3 gas instead; Cl 2p3/2 at 207.39 eV in HCl gas (as given by Beach, 1985); F 1s at 694.31 eV in HF gas (as given by Beach, 1985); N 1s at 405.52 eV in NH3 gas (as given by Jana and Herbert, 2023); Si 2p3/2 at 107.1 eV in SiH4 gas (our estimate from the 107.3 eV that Ozaki et al., 2016 give for Si 2p, which we take for the doublet's centre). ", "known_errors": "Our lab check was on OH, water and small molecules on oxides, half of them on TiO₂. r²SCAN missed 14 measured shifts between two lines of one element in one sample by 0.30 eV on average, or 11% of their mean size (HSE06 by 0.31 eV and PBEsol by 0.29 eV), and by 1.1 at most, and had the right sign in 14 of the 14 of 0.2 eV or more. It missed 4 distances between lines of unlike elements by 0.34 eV on average, or 0.16% (HSE06 by 0.26 eV and PBEsol by 0.53 eV), and by 0.5 at most. That met our own marks. It had no case like this one, with such a species on this sort of substrate, so these values' errors may be larger. The scale of Al is set in a metallic crystal, and carries over to other materials less well. On such scales r²SCAN's binding energies of gases were off from measurements by -0.1 to +0.1 eV for Sn, -1.2 to -0.3 eV for Ti, -1.1 to -0.3 eV for Cr, +0.3 to +0.4 eV for Fe and +0.2 to +0.9 eV for Co (at most 0.3%), and no other element was tested. A distance between such a line and another element's has that error too, and shifts between like compounds should be surer. On the molecules by which we chose the PAW files, r²SCAN's shifts differed on average from those of all-electron PySCF, whose whole core relaxes, by 0.15 eV for Al (6%; 6 molecules; 0.09 eV in the final-state part alone), 0.09 eV for Cl (3%; 7 molecules; 0.03 eV in the final-state part alone), 0.03 eV for F (3%; 8 molecules; 0.01 eV in the final-state part alone), 0.04 eV for N (1%; 8 molecules; 0.02 eV in the final-state part alone) and 0.18 eV for Si (7%; 6 molecules; 0.11 eV in the final-state part alone). In tests on a few insulators and semiconductors, a line moved by 0.03 eV on average and 0.16 at most with the holes twice as far apart, at the same coverage (21 holes, in PBEsol); by 0.03 eV on average and 0.10 at most with a thicker slab (9 holes, in PBEsol); by 0.01 eV on average and 0.08 at most with a finer k-mesh (15 holes, in PBEsol); by 0.03 eV on average and 0.13 at most with a cutoff of 600 eV and exact projectors (9 holes, in r²SCAN). Between our thin slabs of one compound, the distance of the substrate's own lines from each other varies by up to about 0.4 eV (0.7 in SrTiO₃). No shift of a surface species from a free molecule was checked against measurements, and such a one also has the error of the face's vacuum level. The lines are for this coverage, and include the field of the species in the other cells. In three PBEsol tests outside metals, a quarter of the coverage moved a line by 0.14 to 0.37 eV, or 14 to 27% of the species' change to the vacuum level. A line also depends on its structure: bonds 0.02 Å shorter moved one molecule's Hf 4f by 0.22 eV.", "substrate": {"about": "Its own lines are of a hole on one atom near the clean slab's middle, which is only 4 Å under its outermost atoms, moved by their initial-state shifts to the mean of that element's atoms there.", "binding_energy_eV": {"Si 2p3/2": {"r²SCAN": 106.79, "HSE06": 106.86, "PBEsol": 106.63}, "N 1s": {"r²SCAN": 402.71, "HSE06": 402.8, "PBEsol": 402.81}}, "standard_deviation_of_those_atoms'_levels_in_r²SCAN_eV": {"Si": 0.01, "N": 0.11}, "electronic_permittivity_in_the_slab's_middle_in_r²SCAN": 4.0, "change_of_the_vacuum_level_from_the_clean_face's_in_r²SCAN_eV": 0.65}, "lines": [{"line": "Al 2p3/2", "atom": "Al1", "which_is": "Al in AlCl3, bonded to 3 Cl, and to F of the surface", "atoms_like_it_with_itself": 1, "bond_lengths_ang": {"Cl": [2.1, 2.1, 2.1], "surface F": [1.88]}, "height_over_the_clean_face's_outermost_heavy_atom_ang": 1.9, "binding_energy_eV": {"r²SCAN": 81.0, "HSE06": 80.96, "PBEsol": 80.71}, "shifts": [{"from": "free AlCl3's Al bonded to 3 Cl", "eV": {"r²SCAN": -1.64, "HSE06": -1.68, "PBEsol": -1.7}, "initial-state_part_in_r²SCAN_eV": -0.77, "final-state_part_in_r²SCAN_eV": -0.87}], "in_r²SCAN": {"bader_charge_without_and_with_the_hole_e": [2.41, 2.64], "species'_gain_of_bader_electrons_with_the_hole": 0.1, "correction_for_the_hole's_images_already_included_eV": 2.41}}, {"line": "Cl 2p3/2", "atom": "Cl2", "which_is": "Cl in AlCl3, bonded to Al", "atoms_like_it_with_itself": 3, "bond_lengths_ang": {"Al": [2.1]}, "height_over_the_clean_face's_outermost_heavy_atom_ang": 2.1, "binding_energy_eV": {"r²SCAN": 204.62, "HSE06": 204.61, "PBEsol": 204.62}, "shifts": [{"from": "free AlCl3's Cl bonded to Al", "eV": {"r²SCAN": -1.81, "HSE06": -1.82, "PBEsol": -1.82}, "initial-state_part_in_r²SCAN_eV": -0.9, "final-state_part_in_r²SCAN_eV": -0.91}], "in_r²SCAN": {"bader_charge_without_and_with_the_hole_e": [-0.79, 0.04], "species'_gain_of_bader_electrons_with_the_hole": 0.06, "correction_for_the_hole's_images_already_included_eV": 2.43}}, {"line": "F 1s", "atom": "F3", "which_is": "surface F bonded to Si, and to Al of the species", "atoms_like_it_with_itself": 1, "bond_lengths_ang": {"Si": [1.67], "species Al": [1.88]}, "height_over_the_clean_face's_outermost_heavy_atom_ang": 0.0, "binding_energy_eV": {"r²SCAN": 693.5, "HSE06": 693.41, "PBEsol": 693.3}, "in_r²SCAN": {"bader_charge_without_and_with_the_hole_e": [-0.91, -0.11], "correction_for_the_hole's_images_already_included_eV": 2.16}}], "agreement_of_the_functionals": {"shifts_whose_sign_they_agree_on": 2, "shifts_whose_sign_they_disagree_on": 0, "their_mean_span": "0.03 eV, or 2% of the shifts' mean size"}, "clean_face's_top_atoms'_binding_energies_in_r²SCAN_eV": ["F bonded to Si, 0.0 Å deep: 691.83"], "structure": {"about": "In Å, with z along the outward normal. The atoms with lines are numbered, and the rest of the species and the slab's nearest atoms follow.", "cell_ang": [[13.158, 0.0, 0.0], [-6.579, 11.395, 0.0], [0.0, 0.0, 21.0]], "atoms": ["Al1 0.00 0.00 0.00", "Cl2 -0.02 -2.08 0.28", "F3 0.06 0.07 -1.88", "Cl 1.77 1.04 0.44", "Cl -1.84 0.95 0.31", "Si 1.09 0.08 -3.20", "H -2.20 0.69 -2.32", "N 2.10 -1.27 -2.97", "H -0.71 -2.60 -2.27", "N 0.11 0.11 -4.58", "N 2.00 1.49 -3.17", "N -2.08 1.23 -3.17", "H 2.44 1.74 -2.29", "N -0.24 -2.71 -3.17", "Si -1.62 0.33 -4.54", "F 1.97 -3.68 -1.88", "Si 1.45 -2.86 -3.13", "F -2.34 3.64 -1.88"]}, "run_times": ["the ground state of a slab in VASP, in PBEsol and then r²SCAN and then HSE06, with its answer to a field (145 atoms): 1,173 s on 16 vCPUs (AMD EPYC).", "a core hole of a slab in VASP, in PBEsol and then r²SCAN and then HSE06, 3 runs (145 atoms): 848 to 906 s each on 16 vCPUs (AMD EPYC)."]}